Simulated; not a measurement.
{"formula": "CsTl2Sn2Cl7", "space_group": "Imm2", "property": "electric field gradients and quadrupole couplings", "method": {"name": "r²SCAN+rVV10", "program": "dft", "known_error": "In our tests on 74 crystals, 83 quadrupole couplings of various elements lay typically 10% from the measured ones, and within 25% four times in five, though small ones can be far off."}, "notes": ["The gradients are for atoms at rest. Vzz is the tensor's principal value of largest size. A coupling is the size of eQVzz/h, for the isotope's tabulated quadrupole moment Q (Stone, IAEA, INDC(NDS)-0833, 2021). A site's number counts its element's sites in the structure's order.", "Spin–orbit coupling is left out, which can move the gradients at and beside Tl and Sn. In our tests it moved some heavy elements' by next to nothing, and Bi's in Bi₂Se₃ by over half.", "We haven't compared a gradient at Tl with measurement, so the known error doesn't cover it.", "The remaining notes are on the crystal's structure and ground state.", "Without spin–orbit coupling, the gap in r²SCAN+rVV10 of a halide of Tl or Pb is typically about 10% too narrow.", "With spin–orbit coupling a gap in r²SCAN+rVV10 is usually too narrow, so it needn't be nearer the real one than the gap without."], "values": {"sites": {"Cs": {"Vzz_1e21_V_per_m2": -4.53, "asymmetry": 0.39, "isotope": "133Cs", "quadrupole_coupling_size_MHz": 0.375, "highest_NQR_line_MHz": 0.079}, "Tl": {"Vzz_1e21_V_per_m2": 7.09, "asymmetry": 0.78}, "Sn": {"Vzz_1e21_V_per_m2": -11.9, "asymmetry": 0.23}, "Cl1": {"Vzz_1e21_V_per_m2": 12.2, "asymmetry": 0.09, "Vzz_axis": "along b", "isotope": "35Cl", "quadrupole_coupling_size_MHz": 24.1, "highest_NQR_line_MHz": 12.1}, "Cl2": {"Vzz_1e21_V_per_m2": 11.4, "asymmetry": 0.04, "Vzz_axis": "along a (towards a neighbouring Sn)", "isotope": "35Cl", "quadrupole_coupling_size_MHz": 22.5, "highest_NQR_line_MHz": 11.2}, "Cl3": {"Vzz_1e21_V_per_m2": 1.3, "asymmetry": 0.31, "Vzz_axis": "towards a neighbouring Sn", "isotope": "35Cl", "quadrupole_coupling_size_MHz": 2.56, "highest_NQR_line_MHz": 1.3}, "Cl4": {"Vzz_1e21_V_per_m2": 12.0, "asymmetry": 0.13, "Vzz_axis": "towards a neighbouring Sn", "isotope": "35Cl", "quadrupole_coupling_size_MHz": 23.7, "highest_NQR_line_MHz": 11.9}}}, "structure": {"cell": {"a": 5.564, "b": 23.523, "c": 6.188}, "sites": [["Cs", "2a", 0, 0, 0], ["Tl", "4d", 0, 0.2848, 0.4106], ["Sn", "4d", 0, 0.388, 0.009], ["Cl", "2b", 0, 0.5, 0.1032], ["Cl", "4d", 0, 0.1104, 0.5028], ["Cl", "4d", 0, 0.2677, 0.8877], ["Cl", "4d", 0, 0.4108, 0.6123]], "relaxed_in": "r²SCAN+rVV10", "starting_structure": "a calculated one from the Alexandria database"}, "ground_state": {"method": "r²SCAN+rVV10", "program": "dft", "energy_above_hull_meV_per_atom": 62, "magnetic_order": "none"}, "notes_on_the_results": {"notes": ["By Löwdin's projections, Cl1's p orbital along the axis of Vzz holds 1.65 electrons, and the two across it 1.89 each on average; Cl2's p orbital along the axis of Vzz holds 1.67 electrons, and the two across it 1.91 each on average; Cl4's p orbital along the axis of Vzz holds 1.65 electrons, and the two across it 1.88 each on average. These counts move charge from anions to cations, so they compare only between sites with like neighbours, and to about 0.03 electron. In our tests such counts followed large changes of a gradient, but not always those of about 10%."]}, "run_times": {"this_property": ["r²SCAN+rVV10 single point with electric field gradients (12 atoms, 100 k-points): 75 s on 4 vCPUs (Intel Xeon).", "r²SCAN+rVV10 single point (12 atoms, 100 k-points): 99 s on 4 vCPUs (Intel Xeon).", "Together these used 12 vCPU-minutes."]}}